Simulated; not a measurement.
{"formula": "La2AuZn3", "space_group": "Fmmm", "property": "optical response and colour of a metal", "method": {"name": "r²SCAN", "program": "dft", "known_error": "In our tests on 21 metals, its reflectance near 633 nm missed the measured one by 4 percentage points in the median, but by 19 to 28 in copper, TiN and AuAl₂, and in an earlier test by 38 in VN."}, "notes": ["The spectrum is that of independent particles, without local fields or spin–orbit coupling. The free electrons' damping isn't calculated, but taken as 0.1 eV. The transitions between bands are smeared by 0.1 eV, and their lifetimes, which would smooth peaks and dips, are left out.", "A reflectance is a flat surface's at normal incidence, and the colour is that of its mirror reflection in daylight. They and ε are means over polarisations. The film is free-standing and has that mean ε, and the sunlight is AM1.5G. The sphere is far smaller than the wavelength, and a value for a range is a mean over photon energy.", "r²SCAN misplaces the f levels of La, so the transitions from or to them are unreliable.", "The lowest plasmon is taken as the first energy at which ε₁ rises through zero with an ε₂ under 2, or under 5 if that zero is sharp. The strongest peak of energy loss can lie far higher. Over 8 eV ε₁ often grazes zero, so the plasmon can be many eV wide, and another zero could have counted. Its energy hasn't been tested against measurement."], "values": {"unscreened_plasma_energy_of_free_electrons_eV": 3.78, "least_unscreened_plasma_energy_over_polarisations_eV": 3.65, "polarisation_of_plasmon_and_onset": "none, as they are those of the mean ε", "lowest_plasmon_eV": 12.22, "interband_onset_eV": null, "reflectance_percent": {"450 nm": 52, "550 nm": 64, "633 nm": 66, "650 nm": 67}, "permittivity_at_633_nm": {"ε1": -11, "ε2": 14}, "interband_ε2": {"0.5 eV": 83, "0.75 eV": 48, "1 eV": 38, "1.25 eV": 32, "1.5 eV": 26, "2 eV": 13, "3 eV": 6.1, "5 eV": 7.2}, "plasmonic_quality_−ε1/ε2_at_633_nm": 0.74, "colour_CIELAB": {"L*": 84, "a*": -3, "b*": 10, "C*": 10}, "sunlight_absorbed_by_an_opaque_piece_percent": 34, "daylight_through_a_10_nm_film_percent": 33, "width_of_hyperbolic_range_eV": 0.0, "absorption_of_a_small_sphere_in_water_um2_per_um3": {"400 to 700 nm": 29, "700 to 1350 nm": 4.5}, "mean_interband_ε2_from_800_to_2500_nm": 42}, "structure": {"cell": {"a": 7.483, "b": 9.215, "c": 15.991}, "sites": [["La", "8f", 0.25, 0.25, 0.25], ["La", "8g", 0.2397, 0, 0], ["Au", "8i", 0, 0, 0.1685], ["Zn", "8i", 0, 0, 0.3373], ["Zn", "16m", 0, 0.2446, 0.4185]], "relaxed_in": "r²SCAN", "starting_structure": "a calculated one from the Alexandria database"}, "ground_state": {"method": "r²SCAN", "program": "dft", "energy_above_hull_meV_per_atom": 16, "magnetic_order": "none"}, "notes_on_the_results": {"notes": ["The free electrons' plasma energy is 3.78 eV (3.7 along a, 3.9 along b and 3.8 along c). The mean ε₁ first rises through zero at 3.64 eV, but with an ε₂ of 5.2 that is too damped to count as a plasmon. The lowest zero that is sharp, or has little loss, is the plasmon at 12.22 eV.", "Up to 8 eV, the mean ε₂ of the transitions between bands has a local peak of 8.5 at 4.5 eV. It is already over 1 at 0.3 eV, the lowest energy that is looked at, so no onset is given. A clear window, in which it stays under 1 just above the plasmon, is looked for only where the plasmon lies under 5 eV.", "At 633 nm, depending on the polarisation, it reflects 69% along a, 66% along b and 64% along c, a contrast of 5 points.", "Between 0.5 and 5 eV, a small sphere of it in water absorbs with its most prominent peak at 3.03 eV, where its cross-section for each volume is 51 μm² per μm³ and ε is −2.3 + 5.4i for the polarisation that absorbs most. By 5 eV that cross-section has risen further, to 69. The sphere's plasmon needs ε₁ near −3.5 and a small ε₂.", "From 3.46 eV to 4.10 eV, ε₁ is negative for one polarisation and positive for another, and that is the widest of several such stretches. But to count as hyperbolic it has to be larger in size than ε₂ in both, and no such range is 0.05 eV wide. Within that stretch it comes nearest at 3.69 eV, where ε is −2.3 + 5.9i along a, 1.9 + 4.7i along b and 1.5 + 5.1i along c."]}, "run_times": {"this_property": ["r²SCAN single point with independent-particle optics (12 atoms, 240 k-points, 120-point k-mesh for the optics, 205 bands, k·p interpolation between the k-points): 4.8 min on 4 vCPUs (AMD EPYC)."]}}